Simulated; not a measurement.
{"formula": "LiAuSe", "space_group": "Fddd", "property": "refractive index and optical absorption", "method": {"name": "r²SCAN by independent particles, moved to HSE06's gap, without excitons, local fields, phonons or spin–orbit coupling", "program": "dft", "known_error": "In our tests on 54 crystals with direct gaps over 1.2 eV, it missed the refractive index measured below the gap by 3% on average, while Abbe numbers were about a quarter too high, and absorption near the edge was often only half the measured."}, "notes": ["If p, d or f levels of Au form a band edge, spin–orbit coupling mixes them, which can shrink the spread between polarisations.", "The onsets share the error of HSE06's gap. In our tests on 150 semiconductors to which it gave 1 to 4 eV, HSE06 missed the measured gap by 0.3 eV on average, and was up to about 1 eV too narrow in ionic ones.", "The remaining notes are on the crystal's structure and ground state.", "The gap in r²SCAN is typically 20 to 30% too narrow, by our tests.", "With spin–orbit coupling a gap in r²SCAN is usually too narrow, so it needn't be nearer the real one than the gap without."], "caution": "Some of these results are doubtful; see the notes after them.", "values": {"refractive_index_at_long_wavelengths": 2.56, "electronic_permittivity": 6.54, "refractive_index_at_589_nm": 2.77, "refractive_index_at_589_nm_by_polarisation": {"along a": 2.79, "along b": 2.76, "along c": 2.74}, "birefringence_at_long_wavelengths": 0.03, "birefringence_at_589_nm": 0.055, "abbe_number": null, "onset_of_direct_absorption_at_1_per_μm_eV": 2.75, "onset_above_band_gap_eV": 0.41, "onset_of_direct_absorption_at_10_per_μm_eV": 3.36, "direct_absorption_at_589_nm_per_μm": 0, "efficiency_of_an_ideal_solar_cell_0.5_μm_thick_by_direct_absorption_percent": 6.6}, "structure": {"origin_choice": 2, "cell": {"a": 9.355, "b": 9.471, "c": 11.672}, "sites": [["Li", "16g", 0.125, 0.125, 0.4684], ["Au", "16c", 0, 0, 0], ["Se", "16e", 0.4152, 0.125, 0.125]], "relaxed_in": "r²SCAN", "starting_structure": "a calculated one, made by putting other elements into a structure from the Materials Project or the Crystallography Open Database and relaxing it with the learned potential PET-OMat"}, "ground_state": {"method": "r²SCAN", "program": "dft", "energy_above_hull_meV_per_atom": 14, "magnetic_order": "none"}, "notes_on_the_results": {"notes": ["Every transition is moved up by 0.44 eV, which makes the least direct gap 2.61 eV, as in HSE06. The band gap in HSE06 is 2.34 eV, and without phonons nothing is absorbed between the two.", "The transition across r²SCAN's least direct gap, at Γ, is allowed: its Kane energy 2|p|²/m is 2.29 eV, as a mean over polarisations (6.9 along a, 0.00 along b and 0.00 along c).", "Some polarisation reaches 1 per μm at 2.63 eV, and at 3.16 eV all of them do, a spread of 0.53 eV. By axis, it is first reached at 2.63 eV along a, 3.16 eV along b and 3.05 eV along c.", "Up to 10 eV, the mean ε₂, smoothed by 0.1 eV, has a peak of 12 at 4.5 eV.", "The mean index rises by 0.2036 from 656 to 486 nm, for an Abbe number of 8.7, which doesn't count, since the crystal absorbs at or near those wavelengths.", "Sunlight (AM1.5G) offers 8.3 mA/cm² above the band gap of 2.34 eV, of which a film 500 nm thick on a mirror, with no reflection at its front, absorbs 3.6 by direct transitions. With only the radiative loss of a perfect absorber with that gap, a film's efficiency would be 6.6%.", "Spin–orbit coupling, which is left out, narrows the least direct gap by 0.26 eV, and may move the onsets by as much."]}, "run_times": {"this_property": ["HSE06 single point with band energies (12 atoms, 32 k-points, bands at 5 k-points): 21 s on 16 vCPUs (Intel Xeon).", "r²SCAN single point with independent-particle optics (12 atoms, 75 k-points, 126 bands, k·p interpolation between the k-points): 74 s on 4 vCPUs (Intel Xeon).", "r²SCAN single point with independent-particle optics (12 atoms, 75 k-points, 1 k-point for the optics, 21 empty bands): 19 s on 4 vCPUs (Intel Xeon).", "Together these used 12 vCPU-minutes."]}}